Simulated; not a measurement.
{"formula": "Mg2Pd2Si", "space_group": "C2/c", "property": "Bader charges", "method": {"name": "r²SCAN, with Bader's analysis of the density", "program": "our DFT code", "known_error": "In our tests on over 100 crystals, our DFT code's and VASP's mean charges of an element differed by 0.01 e in the median, and by about 0.3 e at most, in perchlorates, where our DFT code's match a calculation with all the electrons."}, "notes": ["A Bader charge is not an oxidation state: in a salt it's usually smaller, and in an alloy it also counts how the atoms share the space.", "Our own script averages the atoms' charges, and gives any maximum of the density on a bond between two like atoms of a non-metal or metalloid to those atoms.", "Electrons between the atoms, as in an electride, count as an atom's unless the density has a maximum there."], "structure": {"cell": {"a": 9.512, "b": 5.349, "c": 6.806, "beta": 104.72}, "sites": [["Mg", "8f", 0.1537, 0.1172, 0.1496], ["Pd", "8f", 0.1237, 0.3742, 0.4898], ["Si", "4e", 0, 0.6815, 0.25]], "relaxed_in": "r²SCAN", "starting_structure": "a calculated one from the Alexandria database"}, "values": {"mean_charges_e": {"Mg": 1.59, "Pd": -1.53, "Si": -0.12}, "mean_basin_volumes_Å3": {"Mg": 6.3, "Pd": 25.8, "Si": 19.7}}, "ground_state": {"method": "r²SCAN", "program": "our DFT code", "energy_above_hull_meV_per_atom": 32, "magnetic_order": "none"}, "run_times": {"this_property": ["Our DFT code, r²SCAN single point with Bader charges (10 atoms, 576 k-points): 13 s on 16 vCPUs (AMD EPYC)."]}}